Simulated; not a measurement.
{"step": "Rh(CH2CHCH2)3* + O* → Rh(CH2CHCH2)2(CH2CHCH)* + OH*", "face": "Rh(100)", "about": "Part of a network of reactions for the thermal atomic layer deposition of Rh on itself. The slab was cut from the crystal at rev-vdW-DF2's lattice (a = 3.811 Å), and is 7.6 Å thick, with its lowest 60% of atoms held. In rev-vdW-DF2 its surface energy is 14% above that of the lowest face that was tried, (111). In rev-vdW-DF2's tests of this slab with Cl, CO and an adatom, a finer k-mesh than the energies' moved an energy of adsorption by up to 0.01 eV (0.6%), a wider cell (where the site was the same) by 0.007 eV (0.4%), and more held layers by 0.02 eV (1.1%), where the percentages are of those energies' mean size.", "method": "Plane-wave PAW DFT in our DFT code. rev-vdW-DF2 made the structures and vibrations, from starts that learned potentials proposed, and r²SCAN+rVV10, optB88-vdW and RPBE are single points on those structures. optB88-vdW is close kin to rev-vdW-DF2, so their agreement shows little, and RPBE has no dispersion, so it binds large fragments too weakly. A star marks what is adsorbed. Each fragment is alone in its cell on a clean face, where a film that grows is crowded and rough. Energies are electronic, with no zero-point energy unless they say so. The slab is Rh125, with its lowest 75 atoms held, in a cell of 1.82 nm² by 25 Å, with a dipole correction. Its k-mesh is 2×2 shifted for structures and 3×3 shifted for energies, which are extrapolated from a Gaussian smearing of 0.2 eV. Each energy had a search for lower electronic states. rev-vdW-DF2's also tested for a magnet, and the other methods have spin only where it found one. Wavenumbers are with the slab held still, so by the reduced mass the stretch of a bond to one of its atoms is too low, by up to about half where that atom is much the lighter. Reactants and products are each at their lowest found, and apart, from runs that aren't among those timed here. For a metal complex that any cycle doses, a whole silane, H2, O2, O3 and N2O, that is only among the forms in which it lands from the gas. Atoms count as bonded within 1.22 times the sum of their covalent radii plus 0.1 Å, and hollows of different stacking aren't told apart.", "search": "The learned potential PET-MAD began 18 scans and 40 guesses with the bonds half made, and refined the lowest, which it also tried at 24 other places. Another learned potential climbed from 32 copies of the lowest tops. A second search began from a low pose of Rh(CH2CHCH2)3* that DFT had relaxed. DFT tried 4 of the lowest paths, and a lower one may exist. Moves between sites and conformers are taken to be faster than the step. One calculator jumped between all these structures, which is the likely cause of any warning on its trajectory's energy.", "known_errors": ["Against 15 barriers of small molecules on Ru, Rh, Ir and NiAl, derived from measurements (three are those of functionals that match molecular beams, one of them RPBE), the mean absolute error was 0.41 eV (46% of the mean size) in rev-vdW-DF2, 0.50 (55%) in r²SCAN+rVV10, 0.35 (39%) in optB88-vdW and 0.16 (18%) in RPBE. On average rev-vdW-DF2 put the 7 from the gas 0.56 eV (77%) too low, the 5 splittings on the surface 0.29 eV (31%) too low and the 3 recombinations 0.28 eV (22%) too high. In rev-vdW-DF2, 29 differences between them of over 0.2 eV (0.87 on average) were 58% off, and 86% had the right sign. So rev-vdW-DF2 missed our pass mark (0.2 eV and 25%, with differences under 50% off and 85% right in sign). RPBE met it. Trends between faces are barely tested. No measured case had a halogen, a precursor or a large ligand, or was on Mo or a silicide.", "In all 26 whole reactions that were checked against tabulated enthalpies (of metal halides, carbonyls and RuO₄), all four methods put the way from the gaseous precursor to the film too far uphill, by a mean 1.6 to 1.9 eV a molecule (47% to 57% of the mean size). Their spread doesn't show this error, and how it's shared among the steps is unknown.", "A random 162 steps were searched again on PET-MAD alone, about three times as hard and from another seed. In rev-vdW-DF2 its top was over 0.1 eV lower (about 14% of a typical barrier) in 24, and that much higher in 11. Only 10 of the lower ones were converged saddles that lead to the products, and those were at most 0.5 eV lower.", "As a test of the program alone, VASP made r²SCAN+rVV10 single points on the same structures for 1099 steps of smaller fragments without spin. Its barriers differed from our DFT code's by a mean 0.004 eV (0.6% of their mean size), and by at most 0.03."], "outcome": "The top is a saddle that was converged on DFT's forces, with a negative curvature along its mode. DFT relaxations from its two sides gave the structures before and after it. Those could stop at 0.05 eV/Å, so either may be a shelf and no true minimum.", "top_above_the_reactants_eV": {"r²SCAN+rVV10": 1.01, "optB88-vdW": 0.9, "RPBE": 0.8}, "reaction_energy_eV": {"rev-vdW-DF2": -0.52, "r²SCAN+rVV10": -0.59, "optB88-vdW": -0.5, "RPBE": -0.5, "range": "0.09 eV, 17% of their mean size (0.09 eV without RPBE)", "signs": "agree"}, "rates": {"about": "By transition-state theory, at kT/h over the highest in free energy of the top and the two sides, with no tunnelling, diffusion or count of equivalent paths. Where two fragments meet, a constant is per site, and is to be multiplied by both coverages. The adsorbate's atoms vibrate harmonically on a rigid slab, with imaginary modes and those under 50 cm⁻¹ raised to that, which understates the entropy of what is loosely bound.", "°C": [200, 300, 400], "forward": {"rev-vdW-DF2_zero_point_change_to_the_top_eV": -0.09, "rev-vdW-DF2_prefactor_over_the_top_at_300_°C_per_s": "1.4e+12", "log10_rate_constant_per_s": {"rev-vdW-DF2": [3.7, 5.2, 6.2], "r²SCAN+rVV10": [2.3, 4.0, 5.2], "optB88-vdW": [3.5, 5.0, 6.1], "RPBE": [4.5, 5.9, 6.8], "range": [2.2, 1.9, 1.6], "range_without_RPBE": [1.4, 1.2, 1.0]}}, "backward": {"rev-vdW-DF2_zero_point_change_to_the_top_eV": -0.09, "rev-vdW-DF2_prefactor_over_the_top_at_300_°C_per_s": "2.7e+12", "log10_rate_constant_per_s": {"rev-vdW-DF2": [-1.5, 0.9, 2.6], "r²SCAN+rVV10": [-3.7, -0.8, 1.1], "optB88-vdW": [-1.5, 0.9, 2.6], "RPBE": [-0.5, 1.8, 3.4], "range": [3.2, 2.6, 2.3], "range_without_RPBE": [2.2, 1.7, 1.5]}}}, "in_rev-vdW-DF2": {"apart": {"Rh(CH2CHCH2)3*": "Rh to 4 Rh; C to 2 Rh; H to 1 Rh; C to 1 Rh (×5)", "O*": "O to 4 Rh", "Rh(CH2CHCH2)2(CH2CHCH)*": "Rh to 4 Rh; C to 1 Rh (×7); C to 2 Rh", "OH*": "O to 2 Rh"}, "along_the_path": {"before": {"eV_against_the_top_on_the_structures_mesh": -0.4, "parting_C7–H9_Å": 1.11, "forming_H9–O26_Å": 2.22, "bonded": "Rh to 4 Rh; C to 1 Rh (×5); O to 2 Rh"}, "top": {"eV_against_the_top_on_the_structures_mesh": 0.0, "parting_C7–H9_Å": 1.32, "forming_H9–O26_Å": 1.34, "bonded": "Rh to 4 Rh; C to 1 Rh (×6); O to 2 Rh"}, "after": {"eV_against_the_top_on_the_structures_mesh": -0.77, "parting_C7–H9_Å": 2.35, "forming_H9–O26_Å": 0.98, "bonded": "Rh to 4 Rh; C to 1 Rh (×6); O to 2 Rh"}}, "at_the_top": {"bonds_to_the_slab_Å": {"Rh1–Rh(s)": [2.69, 2.7, 2.72, 2.76], "C7–Rh(s)": [2.14], "C10–Rh(s)": [2.09], "C13–Rh(s)": [2.24], "C18–Rh(s)": [2.13], "C21–Rh(s)": [2.15], "C23–Rh(s)": [2.1], "O26–Rh(s)": [1.97, 1.99]}, "own_bonds_Å": {"Rh1–C2": 2.23, "Rh1–C5": 2.13, "C2–C5": 1.41, "Rh1–C7": 2.23, "C5–C7": 1.45, "C7–H9": 1.32, "C10–C13": 1.47, "Rh1–C15": 2.16, "C13–C15": 1.45, "C18–C21": 1.46, "Rh1–C23": 2.48, "C21–C23": 1.48, "Rh1–H25": 1.84, "C23–H25": 1.16}, "bader_charge_e": -0.84, "bader_charges_e": {"Rh1": 0.33, "C2": -0.09, "C5": -0.05, "C7": -0.32, "C10": -0.11, "C13": -0.08, "C15": -0.08, "C18": -0.12, "C21": -0.08, "C23": -0.17, "O26": -0.82}, "work_function_eV": {"clean": 5.37, "with_it": 4.56}, "d_band_centre_of_the_bonded_atoms_when_clean_eV": -1.69, "largest_move_of_a_slab_atom_Å": 0.2, "wavenumbers_cm-1": "1328i 70 87 98 105 120 129 142 156 173 185 210 220 266 292 320 358 360 372 418 432 435 444 479 488 510 527 611 615 624 672 696 743 766 772 855 895 902 909 921 928 936 939 970 993 1006 1030 1074 1080 1127 1139 1157 1170 1186 1210 1264 1289 1313 1360 1381 1383 1384 1411 1471 2268 2885 2915 2923 2942 2960 2972 2993 2995 3012 3022 3033 3042 3121", "structure_Å": "Rh1 0.00 0.00 1.98; C2 -1.12 0.09 3.91; H3 -1.38 1.08 4.29; H4 -0.56 -0.54 4.60; C5 -1.88 -0.46 2.87; H6 -2.73 0.10 2.45; C7 -1.46 -1.67 2.19; H8 -0.90 -2.42 2.77; H9 -2.54 -2.28 1.73; C10 3.77 -1.64 2.07; H11 4.41 -2.49 2.33; H12 4.12 -0.71 2.54; C13 2.33 -1.89 2.21; H14 2.06 -2.96 2.21; C15 1.52 -1.07 3.09; H16 2.07 -0.26 3.59; H17 0.93 -1.66 3.80; C18 -0.57 3.77 2.06; H19 -0.83 4.73 2.52; H20 -1.21 2.94 2.40; C21 0.87 3.47 2.04; H22 1.53 4.22 2.51; C23 1.35 2.08 2.08; H24 2.38 1.97 2.47; H25 0.68 1.49 2.82; O26 -3.78 -2.71 1.48; Rh(s) -1.25 -1.43 0.08; Rh(s) -1.30 1.31 -0.02; Rh(s) 1.51 -1.45 0.18; Rh(s) 1.43 1.32 0.12; Rh(s) 4.14 -1.40 0.02; Rh(s) -1.25 3.99 0.05; Rh(s) 1.41 3.98 0.03; Rh(s) -3.93 -4.12 0.12; Rh(s) -4.00 -1.33 0.06"}}, "notes": ["Whatever has over nine atoms other than H is in a wider cell than the rest. Each energy is taken against its own cell's clean slab."], "doubts": ["Some of these results are doubtful; see the notes after them."], "notes_on_the_results": {"doubts": ["Rh(CH2CHCH2)3* is 0.22 eV higher in rev-vdW-DF2 in the lowest pose found with no bond past the usual limit.", "Rh(CH2CHCH2)2(CH2CHCH)* is 0.24 eV higher in rev-vdW-DF2 in the lowest pose found with no bond past the usual limit."]}, "run_times": ["a search for a fragment's poses with the learned potential PET-MAD (150 atoms): 2,967 s on 16 vCPUs (Intel Xeon).", "a search for a step's saddles with the learned potential PET-MAD, 2 runs (151 atoms): 2,918 to 3,628 s each on 16 vCPUs (AMD EPYC).", "rev-vdW-DF2 search for a saddle and its ends in our DFT code, with the learned potential PET-MAD choosing the steps, 3 runs (151 atoms): 2,737 to 3,391 s each on 16 vCPUs (Intel Xeon).", "rev-vdW-DF2 relaxation of a slab in our DFT code (125 atoms): 209 s on 16 vCPUs (Intel Xeon).", "a run of our DFT code that needed more memory, 2 runs (125 to 151 atoms): 592 to 912 s each on 16 vCPUs (Intel Xeon).", "rev-vdW-DF2 single point on a slab in our DFT code, with a search for lower electronic states, 2 runs (125 to 151 atoms): 385 to 1,073 s each on 32 vCPUs (AMD EPYC, Intel Xeon).", "r²SCAN+rVV10 single point on a slab in our DFT code, with a search for lower electronic states, 2 runs (125 to 151 atoms): 561 to 929 s each on 16 vCPUs (Intel Xeon).", "optB88-vdW single point on a slab in our DFT code, with a search for lower electronic states, 2 runs (125 to 151 atoms): 151 to 196 s each on 16 vCPUs (AMD EPYC).", "RPBE single point on a slab in our DFT code, with a search for lower electronic states, 2 runs (125 to 151 atoms): 285 to 307 s each on 16 vCPUs (Intel Xeon).", "rev-vdW-DF2 single point on a slab in our DFT code, with a search for lower electronic states (125 atoms): 210 s on 16 vCPUs (Intel Xeon).", "searches for saddles and their ends with a learned potential, and not DFT (151 atoms): 24 s on one shared H100.", "rev-vdW-DF2 force constants of an adsorbate by finite differences in our DFT code, 5 runs (151 atoms): 1,440 to 2,421 s each on 16 vCPUs (AMD EPYC, Intel Xeon)."]}